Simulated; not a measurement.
{"formula": "CdGe(PO4)2", "space_group": "C2/m", "property": "refractive index and optical absorption", "method": {"name": "r²SCAN by independent particles, moved to HSE06's gap, without excitons, local fields, phonons or spin–orbit coupling", "program": "dft", "known_error": "In our tests on 54 crystals with direct gaps over 1.2 eV, it missed the refractive index measured below the gap by 3% on average, while Abbe numbers were about a quarter too high, and absorption near the edge was often only half the measured."}, "notes": ["The remaining notes are on the crystal's structure and ground state.", "The gap in r²SCAN is typically 20 to 30% too narrow, by our tests."], "values": {"refractive_index_at_long_wavelengths": 1.71, "electronic_permittivity": 2.92, "refractive_index_at_589_nm": 1.72, "refractive_index_at_589_nm_by_polarisation": {"along b": 1.7, "at 25° from a": 1.72, "at 25° from c": 1.75}, "birefringence_at_long_wavelengths": 0.044, "birefringence_at_589_nm": 0.046, "abbe_number": 68, "onset_of_direct_absorption_at_1_per_μm_eV": 6.47, "onset_above_band_gap_eV": 1.61, "onset_of_direct_absorption_at_10_per_μm_eV": 6.98, "direct_absorption_at_589_nm_per_μm": 0, "efficiency_of_an_ideal_solar_cell_0.5_μm_thick_by_direct_absorption_percent": 0.0}, "structure": {"cell": {"a": 7.776, "b": 5.146, "c": 6.833, "beta": 90.39}, "sites": [["Cd", "2a", 0, 0, 0], ["Ge", "2c", 0, 0, 0.5], ["P", "4i", 0.3528, 0, 0.28], ["O", "4i", 0.2309, 0, 0.4544], ["O", "4i", 0.2734, 0, 0.0797], ["O", "8j", 0.03, 0.2535, 0.7008]], "relaxed_in": "r²SCAN", "starting_structure": "a calculated one, made by putting other elements into a structure from the Materials Project or the Crystallography Open Database and relaxing it with the learned potential PET-OMat"}, "ground_state": {"method": "r²SCAN", "program": "dft", "energy_above_hull_meV_per_atom": 8, "magnetic_order": "none"}, "notes_on_the_results": {"notes": ["Every transition is moved up by 1.23 eV, which makes the least direct gap 5.24 eV, as in HSE06. The band gap in HSE06 is 4.87 eV, and without phonons nothing is absorbed between the two.", "The transition across r²SCAN's least direct gap, at Γ, is weak: its Kane energy 2|p|²/m is 0.14 eV, as a mean over polarisations. The first transition at that point whose mean Kane energy is 1 eV or more lies 1.57 eV higher.", "Direct absorption that is under 1 per μm, but can still matter in a thick piece, begins at the least direct gap of 5.24 eV.", "Some polarisation reaches 1 per μm at 5.99 eV, and at 6.62 eV all of them do, a spread of 0.63 eV. The first polarisation lies along b and the last at 35° from c, 90° apart.", "Up to 12 eV, the mean ε₂, smoothed by 0.1 eV, has a peak of 1.7 at 8.3 eV.", "The onsets share the error of HSE06's gap. In our tests on crystals other than halides to which it gave 4 to 6 eV, HSE06 missed 14 measured band gaps by 0.4 eV on average, nearly always too narrow, and 28 edges of absorption by as much, either way."]}, "run_times": {"this_property": ["HSE06 single point with band energies (12 atoms, 48 k-points, bands at 2 k-points): 16 s on 16 vCPUs (Intel Xeon).", "r²SCAN single point with independent-particle optics (12 atoms, 128 k-points, 32-point k-mesh for the optics, 79 bands, k·p interpolation between the k-points): 68 s on 4 vCPUs (Intel Xeon).", "r²SCAN single point with independent-particle optics (12 atoms, 128 k-points, 1 k-point for the optics, 20 empty bands): 25 s on 4 vCPUs (Intel Xeon).", "Together these used 10 vCPU-minutes."]}}